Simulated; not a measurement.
{"formula": "Rh2Zn3Sn2", "space_group": "P6_3/mmc", "property": "Bader charges", "method": {"name": "r²SCAN, with Bader's analysis of the density", "program": "our DFT code", "known_error": "In our tests on over 100 crystals, our DFT code's and VASP's mean charges of an element differed by 0.01 e in the median, and by about 0.3 e at most, in perchlorates, where our DFT code's match a calculation with all the electrons."}, "notes": ["A Bader charge is not an oxidation state: in a salt it's usually smaller, and in an alloy it also counts how the atoms share the space.", "Our own script averages the atoms' charges, and gives any maximum of the density on a bond between two like atoms of a non-metal or metalloid to those atoms.", "Electrons between the atoms, as in an electride, count as an atom's unless the density has a maximum there.", "The values leave out spin–orbit coupling."], "values": {"mean_charges_e": {"Rh": -0.95, "Zn": 0.3, "Sn": 0.49}, "mean_basin_volumes_Å3": {"Rh": 19.7, "Zn": 13.6, "Sn": 20.9}}, "structure": {"cell": {"a": 4.258, "c": 15.528}, "sites": [["Rh", "2a", 0, 0, 0], ["Rh", "2c", "1/3", "2/3", 0.25], ["Zn", "2d", "1/3", "2/3", 0.75], ["Zn", "4e", 0, 0, 0.1681], ["Sn", "4f", "1/3", "2/3", 0.0736]], "relaxed_in": "r²SCAN", "starting_structure": "a calculated one, made by putting other elements into a structure from the Materials Project or the Crystallography Open Database and relaxing it with the learned potential PET-OMat"}, "ground_state": {"method": "r²SCAN", "program": "our DFT code", "energy_above_hull_meV_per_atom": 35, "magnetic_order": "none"}, "run_times": {"this_property": ["Our DFT code, r²SCAN single point with Bader charges (14 atoms, 576 k-points): 50 s on 4 vCPUs (AMD EPYC)."]}}